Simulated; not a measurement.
{"title": "The residual resistivity of Mo2N (fcc metal with ordered N in half of its octahedral holes) with Al on sites of Mo, 6.2 for each 100 of all its sites, which is 9% of its Mo sites", "composition, at.%": {"Mo": 60.4, "N": 33.3, "Al": 6.2}, "the perfect crystal": "Mo2N (fcc metal with ordered N in half of its octahedral holes), I4_1/amd (141)", "series": ["The residual resistivity of Mo2N (fcc metal with ordered N in half of its octahedral holes) with Al on sites of Mo", "The residual resistivity of Mo2N (fcc metal with ordered N in half of its octahedral holes) with defects, about 6 for each 100 of all the crystal's sites", "The residual resistivity of nitrides with Al on sites of the other element, about 6 for each 100 of all the crystal's sites"], "method": "The Kubo–Greenwood formula, summed by our own script on the levels and velocities of plane-wave PAW DFT in VASP 6.6.1, in r²SCAN, PBEsol and LDA, all on structures that PBEsol relaxed at 520 eV on 2×2×2 k-points. Each method has one self-consistent run on each cell, on 8 other inequivalent k-points, at 400 eV, with a Gaussian smearing of 0.1 eV and the PBE PAW datasets N, Al and Mo. The runs have no spin, and no moments were tried. A periodic cell conducts perfectly by itself, so each one's conductivity, as a mean over directions, was summed with an added scattering rate η of 0.1 to 0.5 eV (a Lorentzian's half width), and fitted to 1/(ρ + aη) + cη. The result is the cells' mean ρ, and the extrapolation is our own. The atoms are at rest, so it leaves out phonons, as well as grain boundaries, surfaces, spin–orbit coupling and localisation beyond the cell.", "structures found by": "Three supercells of different shapes each had 128 Mo and 64 N sites. In each, 12 random Mo atoms were replaced by Al. Each cell was shaken and relaxed on the learned potential PET-MAD, and PBEsol then relaxed its atoms and its cell. The disorder is frozen in, and wasn't annealed. We didn't calculate whether the crystal would hold so much, or would hold it in this form, so a real film may instead have other defects, clusters or a second phase.", "our tests": "We compared about 680 of our results with about 3 defects for each 100 sites, in PBEsol, with the dilute limit by another method and program, which they needn't match exactly. In hosts with ample carriers, about 530 defects with no spin gave a median of 0.99 times that limit, with four fifths between 0.78 and 1.22 times, and all between 0.3 and 2.5. Another 70 weak scatterers, whose limit is under 5 µΩ·cm, gave 0.8 to 2.3 times, and 34 that were run with spin 0.2 to 1.9. In semimetals and other hosts with few carriers, 46 gave 0.1 to 3.3 times. That leaves out the cases that we call unresolved and ten whose guests lay in another place, and no larger amount was compared. The functionals share these errors, so their spread is no bound on them.", "lab check": "This method narrowly passed its lab check on crystals. r²SCAN (or PBEsol, for three with moments) was off by a factor of 1.32 on average, where our limit for passing is 1.35, against the measured residual resistivities of 21 crystals with 2 to 26% of vacancies or solutes. It gave 0.6 to 1.3 times the measured value, but 3.5 times for one nitride whose perfect crystal is unstable. It put in the right order all ten pairs that differ only in amount, and whose measured values differ by over 20%. None had interstitials or exchanged atoms, and none was of NiAl, TiN, Ru, Mo, Rh or Ir.", "doubts": ["Some of these results are doubtful; see the notes after them."], "results": {"r²SCAN": {"the residual resistivity, in µΩ·cm": 103, "the same from each cell alone, µΩ·cm": [103, 102, 103], "the same from η of 0.2 to 0.6 eV, µΩ·cm": 104, "the same for the perfect crystal, which should give zero, µΩ·cm": 6.6, "states at the Fermi level, per eV and atom": 0.5, "the perfect crystal's states there": 0.51}, "PBEsol": {"the residual resistivity, in µΩ·cm": 99.9, "the same from each cell alone, µΩ·cm": [99.1, 99.9, 101], "the same from η of 0.2 to 0.6 eV, µΩ·cm": 101, "the same for the perfect crystal, which should give zero, µΩ·cm": 7.0, "states at the Fermi level, per eV and atom": 0.53, "the perfect crystal's states there": 0.54}, "LDA": {"the residual resistivity, in µΩ·cm": 99.7, "the same from each cell alone, µΩ·cm": [98.9, 99.9, 100], "the same from η of 0.2 to 0.6 eV, µΩ·cm": 101, "the same for the perfect crystal, which should give zero, µΩ·cm": 7.0, "states at the Fermi level, per eV and atom": 0.53, "the perfect crystal's states there": 0.54}}, "the methods' range, as % of their mean": 3, "the resistivity over the number of defects for each 100 of all the sites, µΩ·cm": {"r²SCAN": 16, "PBEsol": 16, "LDA": 16}, "each element's rough share of the states at the Fermi level within the atoms' spheres, in r²SCAN, %": {"Mo": 94, "N": 6, "Al": 0}, "the relaxed cells, in PBEsol": {"density, g/cm³": 9.1, "the perfect crystal's density, g/cm³": 9.58, "swelling over the perfect crystal with as many sites, % by volume (unsure by 0.5 points or more)": -1.3, "the largest principal strain of any cell against the perfect crystal, at equal volumes, % (unsure by up to 2 points)": 2.2, "rms move of the atoms from their sites, Å": 0.08, "shortest and typical distance from an atom of the first element to the nearest of the second, Å": {"Al–Al": [2.82, 3.18], "Al–N": [1.95, 1.98], "Al–Mo": [2.66, 2.71], "N–N": [2.72, 2.78], "N–Mo": [2.05, 2.08], "Mo–Mo": [2.6, 2.73]}}, "the first cell": {"vectors, Å": [[-6.313, -10.523, -3.979], [10.516, -6.315, -3.965], [2.115, -6.318, 11.93]], "atoms, Å": [["N", 2.08, -14.73, -4.01], ["N", 2.11, -12.65, -1.97], ["N", 2.11, -18.95, 3.84], ["N", 2.12, -16.83, 6.02], ["N", 4.2, -16.85, 0.0], ["N", 4.21, -14.73, 2.09], ["N", 6.29, -14.76, -3.86], ["N", 6.31, -12.65, -1.8], ["N", 6.32, -18.95, 4.0], ["N", 6.34, -16.84, 6.03], ["N", -4.22, -12.63, 0.04], ["N", 6.32, -16.83, -2.02], ["N", -2.09, -10.52, -3.96], ["N", -2.1, -8.41, -2.14], ["N", -2.09, -14.73, 4.07], ["N", -2.12, -12.63, 5.9], ["N", -0.02, -12.6, 0.06], ["N", -0.01, -10.5, 1.87], ["N", 2.11, -10.52, -3.99], ["N", 2.11, -8.42, -2.07], ["N", 2.12, -14.72, 3.96], ["N", 2.09, -12.6, 5.96], ["N", 4.19, -12.64, -0.05], ["N", 4.21, -10.53, 2.05], ["N", 6.3, -10.48, -4.0], ["N", 6.31, -8.42, -2.12], ["N", 6.32, -14.73, 3.91], ["N", 6.34, -12.63, 6.06], ["N", 8.44, -12.62, -0.03], ["N", 8.41, -10.53, 2.15], ["N", -2.1, -10.54, 4.13], ["N", 8.43, -14.8, 2.04], ["N", -0.01, -8.43, 0.01], ["N", 0.0, -6.31, 2.06], ["N", 0.02, -12.63, 8.04], ["N", 0.0, -10.53, 10.0], ["N", 2.12, -10.52, 3.94], ["N", 2.14, -8.41, 6.07], ["N", 4.2, -8.43, 0.07], ["N", 4.19, -6.33, 1.98], ["N", 4.24, -12.64, 8.0], ["N", 2.08, -4.21, -1.97], ["N", 6.34, -10.55, 3.92], ["N", 6.37, -8.42, 6.03], ["N", 8.43, -8.42, -0.08], ["N", 2.11, -16.87, -1.93], ["N", 8.42, -12.64, 7.94], ["N", 6.32, -4.19, -1.86], ["N", 10.49, -10.52, 3.96], ["N", 4.18, -18.94, 2.01], ["N", -0.01, -4.18, -0.07], ["N", -0.02, -2.11, 2.06], ["N", 0.01, -8.41, 7.79], ["N", 10.56, -12.62, 5.99], ["N", 2.12, -6.25, 3.82], ["N", 2.13, -4.2, 5.8], ["N", 4.2, -4.22, 0.06], ["N", -2.11, -12.64, -2.04], ["N", 4.2, -8.41, 7.97], ["N", -2.11, -16.83, 5.99], ["N", 0.02, -16.86, 0.02], ["N", -0.02, -14.72, 1.82], ["N", 2.12, -6.33, 11.77], ["N", 4.21, -14.73, -5.95], ["Al", -0.04, -10.52, -0.14], ["Al", 0.01, -14.75, 7.81], ["Al", 6.33, -12.62, 0.18], ["Al", 6.31, -8.42, -4.13], ["Al", -2.11, -10.52, 6.11], ["Al", 0.0, -8.42, 5.82], ["Al", 2.11, -6.37, 1.84], ["Al", 8.43, -10.6, 4.1], ["Al", 2.12, -18.88, 1.88], ["Al", 2.11, -4.21, 3.8], ["Al", 2.12, -6.29, 9.78], ["Al", 0.02, -14.74, -0.16], ["Mo", 2.11, -14.76, -1.92], ["Mo", 4.22, -14.73, -3.85], ["Mo", 4.15, -14.72, 0.0], ["Mo", 2.06, -14.73, 1.88], ["Mo", 2.09, -18.94, 5.93], ["Mo", 4.24, -18.95, 4.08], ["Mo", 2.13, -12.63, -4.06], ["Mo", -0.01, -12.65, -2.08], ["Mo", 4.25, -16.83, 2.07], ["Mo", 6.32, -16.87, 0.08], ["Mo", 6.32, -16.83, 3.92], ["Mo", 4.23, -16.83, 5.85], ["Mo", 6.34, -14.72, -1.73], ["Mo", -2.14, -8.37, -0.04], ["Mo", -2.06, -8.39, 3.92], ["Mo", 6.32, -14.75, 1.83], ["Mo", 4.2, -12.63, -5.84], ["Mo", -2.08, -12.55, 8.01], ["Mo", 6.32, -12.59, -3.9], ["Mo", 4.2, -12.64, -2.12], ["Mo", -4.21, -12.63, 2.12], ["Mo", -2.1, -12.55, 0.05], ["Mo", -2.11, -12.64, 3.85], ["Mo", 6.3, -19.0, 1.91], ["Mo", -2.13, -10.52, -1.88], ["Mo", 0.0, -10.58, -3.83], ["Mo", -2.1, -10.49, 2.04], ["Mo", -2.09, -14.73, 6.16], ["Mo", -0.02, -14.73, 3.92], ["Mo", -4.18, -8.41, -2.02], ["Mo", -0.01, -12.61, 2.1], ["Mo", 2.08, -12.62, 0.12], ["Mo", 2.1, -12.62, 3.87], ["Mo", -0.02, -12.65, 5.92], ["Mo", 2.1, -10.52, -1.89], ["Mo", 4.2, -10.58, -3.81], ["Mo", 4.14, -10.55, -0.03], ["Mo", 2.08, -10.56, 1.85], ["Mo", 2.14, -14.73, 6.06], ["Mo", 4.21, -14.71, 4.17], ["Mo", 4.18, -14.74, 7.79], ["Mo", -0.02, -8.4, -2.11], ["Mo", 4.2, -12.64, 2.06], ["Mo", 6.28, -12.64, 3.96], ["Mo", 4.2, -12.6, 5.92], ["Mo", 6.28, -10.58, -1.91], ["Mo", 8.41, -10.57, -3.81], ["Mo", 8.44, -10.52, 0.06], ["Mo", 6.31, -10.5, 1.85], ["Mo", 6.3, -14.72, 6.01], ["Mo", 8.42, -14.69, 4.12], ["Mo", 4.24, -8.42, -2.01], ["Mo", 8.42, -12.64, 2.11], ["Mo", 0.01, -6.33, 4.14], ["Mo", 10.51, -12.64, 3.85], ["Mo", 8.45, -12.64, 5.81], ["Mo", -0.01, -10.55, 3.99], ["Mo", 0.04, -10.52, 7.89], ["Mo", 8.43, -16.83, 5.81], ["Mo", -0.05, -8.4, 2.09], ["Mo", 2.1, -8.47, 0.02], ["Mo", 2.14, -8.38, 3.95], ["Mo", -2.07, -6.31, -1.83], ["Mo", 2.11, -12.61, 8.05], ["Mo", -0.05, -6.33, -0.06], ["Mo", 8.43, -12.61, -2.1], ["Mo", 2.16, -10.49, 6.03], ["Mo", 4.23, -10.51, 4.12], ["Mo", 4.22, -10.54, 7.87], ["Mo", 2.09, -10.54, 9.79], ["Mo", 4.27, -8.44, 2.14], ["Mo", 6.3, -8.41, -0.01], ["Mo", 6.24, -8.43, 3.9], ["Mo", 4.24, -8.48, 5.88], ["Mo", 2.1, -6.31, -1.85], ["Mo", 6.33, -12.57, 8.13], ["Mo", 4.22, -6.32, -0.13], ["Mo", 6.26, -10.53, 6.04], ["Mo", 8.47, -10.53, 7.97], ["Mo", 4.2, -4.19, -2.04], ["Mo", 8.42, -8.44, 2.02], ["Mo", 10.52, -8.4, 0.17], ["Mo", 4.26, -18.94, -0.11], ["Mo", 6.28, -6.28, -1.91], ["Mo", 10.51, -12.6, 8.07], ["Mo", 8.41, -6.33, -0.03], ["Mo", 6.29, -6.36, 1.88], ["Mo", 10.61, -10.54, 6.09], ["Mo", -4.21, -14.69, 3.94], ["Mo", 6.28, -21.09, 3.88], ["Mo", 2.11, -14.72, -6.09], ["Mo", -0.07, -4.21, 2.02], ["Mo", 2.11, -4.19, 0.14], ["Mo", 10.56, -10.52, 1.88], ["Mo", 10.51, -14.73, 5.93], ["Mo", 2.1, -8.45, 8.14], ["Mo", 0.05, -2.08, -0.02], ["Mo", 8.38, -8.44, -2.17], ["Mo", 2.16, -6.36, 5.91], ["Mo", 4.23, -6.41, 4.06], ["Mo", 4.25, -6.32, 7.85], ["Mo", 4.26, -4.21, 2.17], ["Mo", -0.01, -14.74, -3.77], ["Mo", -2.1, -14.8, 1.97], ["Mo", 4.27, -8.43, 10.07], ["Mo", 6.31, -8.37, 8.1], ["Mo", -2.12, -12.61, -4.12], ["Mo", -4.21, -12.61, -2.07], ["Mo", -0.05, -16.85, 2.1], ["Mo", 2.11, -16.82, 0.14], ["Mo", 2.11, -16.84, 3.93], ["Mo", -0.01, -16.89, 5.84], ["Mo", 4.23, -16.85, -6.0], ["Mo", -4.19, -10.59, -3.85], ["Mo", -4.2, -10.54, -0.15], ["Mo", 4.23, -16.86, -2.07]]}, "notes_on_the_results": {"doubts": ["Even with no defects, the shaken crystal's atoms ended 0.11 Å (rms) from the sites that another functional gave, so the host is unstable, or its structure depends on the functional. Its own distortion is in these values and in the perfect crystal's.", "Even the perfect crystal changed its shape by 3% as it relaxed, from the one that another functional gave, and so may no longer have the named structure."]}, "run_times": ["relaxations with the learned potential PET-MAD, and not DFT, 4 runs (192 atoms): 30 to 39 s each on 4 vCPUs (AMD EPYC).", "PBEsol relaxation, in VASP, 5 runs (192 atoms): 663 to 5,157 s each on 32 vCPUs (AMD EPYC, Intel Xeon).", "r²SCAN single point with optical matrix elements, in VASP, 6 runs (192 atoms): 1,246 to 2,936 s each on 32 vCPUs (AMD EPYC).", "PBEsol single point with optical matrix elements, in VASP, 6 runs (192 atoms): 1,261 to 1,872 s each on 32 vCPUs (AMD EPYC, Intel Xeon).", "LDA single point with optical matrix elements, in VASP, 6 runs (192 atoms): 867 to 1,652 s each on 32 vCPUs (AMD EPYC, Intel Xeon)."]}